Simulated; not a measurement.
{"guest": "Cl", "face": "NiSi(111)", "about": "Cl in place of Ni, from the face inwards. That bears on whether it gathers at the face of a growing film of NiSi, or is buried in it. The face was cut from the crystal with a = 5.16, b = 3.36, c = 5.60 Å, with Ni and Si outermost.", "method": "Plane-wave PAW DFT in VASP 6.6.1, with its usual datasets at 450 eV. rev-vdW-DF2 made the structures, from the proposals of the learned potential PET-MAD. RPBE, BEEF-vdW and r²SCAN+rVV10 are single points on those, with all lengths scaled to each one's own lattice. The face is an ideal one, in a small cell with no other defect, and energies are electronic unless they say otherwise. The slab is Ni36Si40, 10.7 Å thick with its lowest 26 atoms held, in a cell of 0.77 nm² by 24.3 Å. Its k-mesh is 2×3 shifted for structures and 4×5 shifted for energies, which are extrapolated from a Gaussian smearing of 0.2 eV, and have a dipole correction. The slab's runs have no spin, and each state was tested for a magnet from one start in rev-vdW-DF2. As the clean slab relaxed, an atom moved by 0.33 Å from the ideal cut. Against rev-vdW-DF2's, lengths are +1.0% in RPBE, +0.5% in BEEF-vdW, -0.8% in r²SCAN+rVV10. The guest is counted from HCl less ½ H2, in the gas, and the atom that it replaces from ferromagnetic solid Ni, which needn't be in equilibrium with this compound.", "search": "One Ni atom was replaced in each of 4 of its planes. At each site, PET-MAD relaxed 32 starts up to 1.5 Å off the site, and DFT the lowest one or two that stayed within 2.4 Å of it and left the other atoms on theirs. Any structure in which whole planes of the film had slid was set aside, even if lower, since these values are for the unfaulted film. The guest may be lower between the atoms, on top of the face, or where a neighbour has filled the site, none of which is sought here, and nor is any barrier.", "known_errors": ["Our check against measurements, mostly quoted ones, had only lone atoms in pure metals, with no halogen and only two on a lattice site. It added the interstitials' zero-point energies. For the deepest H's energy against the enthalpy of solution in the bulk, in 14 cases (H), rev-vdW-DF2 was off by a mean 0.11 eV (24% of their mean size), and by 21% in the changes between them, which met our mark. The first figure is 42% in RPBE, 52% in BEEF-vdW and 23% in r²SCAN+rVV10. For the face's state against the deepest, beside the enthalpy of segregation, in 15 cases (C, S, Si and H), rev-vdW-DF2 was off by a mean 0.29 eV (23% of their mean size), and by 56% in the changes between them, which missed our mark. The first figure is 25% in RPBE, 25% in BEEF-vdW and 30% in r²SCAN+rVV10. Those on a lattice site were off by 0.70 eV (50%) and 0.75 eV (79%), against measurements that we had marked beforehand as weak.", "In random samples, the differences between a case's states and tops moved by a mean 0.01 eV (1% of their mean size) and at most 0.10 eV, in 174 cases, with two more k-points each way in rev-vdW-DF2. Lone atoms' formation energies then moved by a mean 0.01 eV (1% of their mean size) and at most 0.14 eV, in 171 cases. The Bader charges' grid wasn't tested.", "Our DFT code, a second code with its own datasets, differed on the energies between states and tops by a mean 0.02 eV (1% of their mean size) and at most 0.14 eV, in 122 cases, and in r²SCAN+rVV10 by a mean 0.02 eV (1% of their mean size) and at most 0.15 eV, in 122 cases. It didn't repeat the formation energies.", "On lattice sites, a larger slab moved those differences in rev-vdW-DF2 by a mean 0.11 eV (13% of their mean size) and at most 0.53 eV, in 18 cases, and the formation energies by a mean 0.09 eV (5% of their mean size) and at most 0.59 eV, in 20 cases.", "Between the atoms, a larger slab moved those differences in rev-vdW-DF2 by a mean 0.08 eV (4% of their mean size) and at most 0.37 eV, in 9 cases, and the formation energies by a mean 0.05 eV (4% of their mean size) and at most 0.20 eV, in 9 cases.", "With three times the starts, on the same potential, 1 of 119 states and 1 of 15 tops were new or over 0.05 eV lower."], "sites": [{"site_under_the_outermost_atoms_Å": 0.3, "outcome": "No minimum was found with the guest on that site. DFT's starts ended 2 with the guest over 2.4 Å from the site."}, {"site_under_the_outermost_atoms_Å": 0.5, "the_guest_lies": "beside or over the vacancy, rather than in it", "formation_energy_eV": {"rev-vdW-DF2": 0.52, "RPBE": 0.92, "BEEF-vdW": 0.6, "r²SCAN+rVV10": 0.57, "range": "0.40 eV, 61% of their mean size", "signs": "agree"}, "energy_over_that_at_4.0_Å_eV": {"rev-vdW-DF2": -4.29, "RPBE": -4.44, "BEEF-vdW": -4.51, "r²SCAN+rVV10": -4.71, "range": "0.42 eV, 9% of their mean size", "signs": "agree"}, "in_rev-vdW-DF2": {"move_off_the_site_Å": 2.22, "height_over_the_clean_face's_outermost_atoms_Å": 1.03, "nearest_neighbours_Å": {"Si": [2.16]}, "bader_charge_e": -0.72, "largest_move_of_a_film_atom_Å": 1.04, "it_and_its_neighbours_Å": "Cl 0.00 0.00 1.03; Si -1.37 0.73 -0.47"}}, {"site_under_the_outermost_atoms_Å": 1.7, "outcome": "No minimum was found with the guest on that site. DFT's starts ended 3 with the guest over 2.4 Å from the site and 1 with one of the film's atoms moved by over 1.5 Å."}, {"site_under_the_outermost_atoms_Å": 4.0, "the_guest_lies": "beside or over the vacancy, rather than in it", "formation_energy_eV": {"rev-vdW-DF2": 4.81, "RPBE": 5.36, "BEEF-vdW": 5.11, "r²SCAN+rVV10": 5.28, "range": "0.55 eV, 11% of their mean size", "signs": "agree"}, "in_rev-vdW-DF2": {"move_off_the_site_Å": 0.82, "height_over_the_clean_face's_outermost_atoms_Å": -3.51, "nearest_neighbours_Å": {"Ni": [2.17], "Si": [2.34, 2.38]}, "bader_charge_e": -0.78, "largest_move_of_a_film_atom_Å": 0.97, "it_and_its_neighbours_Å": "Cl 0.00 0.00 -3.51; Ni -0.71 -1.95 -2.86; Si 1.79 -1.07 -2.45; Si -0.71 -1.20 -5.43"}}], "doubts": ["Some of these results are doubtful; see the notes after them."], "notes_on_the_results": {"doubts": ["The state at 0.5 Å isn't the lowest that was found. A structure with the guest over 2.4 Å from the site lies 0.48 eV lower, in rev-vdW-DF2 on the structures' mesh, and such structures weren't sought for themselves.", "The state at 4.0 Å isn't the lowest that was found. A structure with one of the film's atoms moved by over 1.5 Å lies 1.49 eV lower, in rev-vdW-DF2 on the structures' mesh, and such structures weren't sought for themselves."]}, "run_times": ["rev-vdW-DF2 single points on a crystal at several volumes in VASP, 2 runs (1 to 8 atoms): 356 to 1,259 s each on 16 vCPUs (AMD EPYC).", "RPBE single points on a crystal at several volumes in VASP, 2 runs (1 to 8 atoms): 41 to 200 s each on 16 vCPUs (AMD EPYC).", "BEEF-vdW single points on a crystal at several volumes in VASP, 2 runs (1 to 8 atoms): 380 to 592 s each on 16 vCPUs (AMD EPYC).", "r²SCAN+rVV10 single points on a crystal at several volumes in VASP, 2 runs (1 to 8 atoms): 106 to 719 s each on 16 vCPUs (AMD EPYC).", "a search with the learned potential PET-MAD, 5 runs (76 atoms): 60 to 154 s each on 16 vCPUs (AMD EPYC).", "rev-vdW-DF2 relaxation of a slab in VASP, with the learned potential PET-MAD choosing the steps, 13 runs (76 atoms): 529 to 2,741 s each on 16 vCPUs (AMD EPYC, Intel Xeon).", "rev-vdW-DF2 single point on a slab in VASP, with Bader's charges by critic2, 3 runs (76 atoms): 649 to 939 s each on 16 vCPUs (AMD EPYC).", "RPBE, BEEF-vdW and r²SCAN+rVV10 single points on a slab in VASP, 3 runs (76 atoms): 3,357 to 4,128 s each on 16 vCPUs (AMD EPYC).", "rev-vdW-DF2 test for spin in VASP, 3 runs (76 atoms): 4,205 to 5,221 s each on 16 vCPUs (AMD EPYC).", "rev-vdW-DF2 relaxation of a molecule, and its single points in four functionals, in VASP, 2 runs (2 atoms): 132 to 182 s each on 16 vCPUs (AMD EPYC)."]}